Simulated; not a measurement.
{"formula": "SrAl2Ge2O8", "space_group": "P-3", "property": "lattice thermal conductivity", "of": {"temperature_K": 300}, "method": {"name": "the phonons' Boltzmann equation with three-phonon, four-phonon and isotope scattering, and wave-like tunnelling between branches, on forces from r²SCAN", "program": "The DFT code, phono3py 4.13 and FourPhonon 1.3, with our own scripts for the force constants", "known_error": "In our test of r²SCAN near 300 K on 44 crystals that are bonded in three dimensions, it lay typically 13% above single crystals' measured values and 50% above polycrystals', and one in ten was off by a factor of 2."}, "notes": ["The crystal is taken as perfectly ordered, and any mixing of its elements on one kind of site, as in a solid solution, would usually lower the conductivity, and greatly if their masses differ widely.", "The conductivity is a mean over directions, for the perfect lattice as it is at 0 K, whether or not that survives to this temperature.", "The force constants were fitted to the forces in 108 randomly displaced supercells, with Born charges found by perturbation theory with r²SCAN.", "The strongest bonds set the cubic forces' share, which says little of a loosely held atom.", "The carriers' medians are weighted by the heat that each mode carries, and that of the free path needn't be the product of the other two. These medians follow whichever modes still carry the heat, so more scattering can raise them.", "Branches are counted from the lowest at each wavevector.", "The phonons' mesh has 567 wavevectors, and a listed mode's share of the heat is that of all its equivalent wavevectors together. The modes nearest Γ also stand for the longer waves that the mesh misses, so their shares, and those of the lowest frequencies, depend on the mesh.", "Tunnelling between branches is in the conductivity, and is left out of the shares of the heat and of the medians.", "An element's sites are numbered in the order in which the structure lists them.", "Wavevectors q are in the reciprocal axes of the conventional cell.", "The remaining notes are on the crystal's structure and ground state.", "The gap in r²SCAN is typically 20 to 30% too narrow, by our tests."], "values": {"conductivity_W_per_m_K": 4.7, "conductivity_by_axis_W_per_m_K": {"a": 5.1, "b": 5.1, "c": 4.0}, "isotopically_pure_conductivity_W_per_m_K": 4.8, "conductivity_in_100_nm_grains_W_per_m_K": 3.5, "conductivity_by_axis_within_one_100_nm_grain_W_per_m_K": {"a": 3.9, "b": 3.9, "c": 2.8}, "frequency_below_which_heat_is_carried_in_100_nm_grains_cm-1": {"50%": 78, "90%": 252}, "percent_of_heat_by_the_lowest_three_branches_in_100_nm_grains": 63, "lattice_thermal_diffusivity_mm2_per_s": 2.4, "isochoric_heat_capacity_MJ_per_m3_K": 1.99, "heat_carriers": {"median_free_path_nm": 22, "median_speed_km_per_s": 2.7, "median_lifetime_ps": 7.7, "percent_of_heat_capacity_that_carries_half_the_heat": 1.6}, "frequency_below_which_heat_is_carried_cm-1": {"50%": 63, "90%": 198}, "percent_of_heat_by_frequency_cm-1": {"0 to 50": 32, "50 to 100": 44, "100 to 150": 11, "150 to 200": 4, "200 to 250": 2, "250 to 300": 2, "300 to 350": 1, "over 350": 4}, "percent_of_heat_by_branch": {"1": 21, "2": 32, "3": 19, "4": 5, "5": 4, "6": 2, "7 to 39": 17}, "modes_that_carry_the_most_heat": [{"branch": 2, "at": "q = (1/9, 0, 0)", "equivalent_wavevectors": 6, "frequency_cm-1": 27, "speed_km_per_s": 3.1, "lifetime_ps": 53, "percent_of_heat": 5.3}, {"branch": 3, "at": "q = (1/9, 0, 0)", "equivalent_wavevectors": 6, "frequency_cm-1": 52, "speed_km_per_s": 6.0, "lifetime_ps": 14, "percent_of_heat": 5.2}, {"branch": 2, "at": "q = (0, 1/9, 1/7)", "equivalent_wavevectors": 6, "frequency_cm-1": 34, "speed_km_per_s": 3.2, "lifetime_ps": 42, "percent_of_heat": 3.5}, {"branch": 2, "at": "q = (1/9, 0, 1/7)", "equivalent_wavevectors": 6, "frequency_cm-1": 34, "speed_km_per_s": 3.3, "lifetime_ps": 40, "percent_of_heat": 3.5}, {"branch": 3, "at": "q = (0, 0, 1/7)", "equivalent_wavevectors": 2, "frequency_cm-1": 36, "speed_km_per_s": 5.8, "lifetime_ps": 28, "percent_of_heat": 2.4}, {"branch": 1, "at": "q = (1/9, 0, 0)", "equivalent_wavevectors": 6, "frequency_cm-1": 23, "speed_km_per_s": 2.9, "lifetime_ps": 26, "percent_of_heat": 2.1}, {"branch": 3, "at": "q = (1/9, 0, 1/7)", "equivalent_wavevectors": 6, "frequency_cm-1": 61, "speed_km_per_s": 5.6, "lifetime_ps": 7.7, "percent_of_heat": 1.9}, {"branch": 3, "at": "q = (0, 1/9, 1/7)", "equivalent_wavevectors": 6, "frequency_cm-1": 59, "speed_km_per_s": 5.4, "lifetime_ps": 7.3, "percent_of_heat": 1.7}], "heat_capacity_weighted_anharmonic_linewidth_percent_of_frequency": 1.8, "cubic_forces_at_classical_thermal_displacements_percent_of_harmonic": 15, "four_phonon_percent_of_heat_carrying_phonons_scattering": 14, "tunnelling_percent_of_conductivity": 5}, "structure": {"cell": {"a": 5.314, "c": 7.766}, "sites": [["Sr", "1a", 0, 0, 0], ["Al", "2d", "1/3", "2/3", 0.2815], ["Ge", "2d", "1/3", "2/3", 0.7194], ["O", "2d", "1/3", "2/3", 0.5006], ["O", "6g", -0.0007, 0.392, 0.1964]], "relaxed_in": "r²SCAN", "starting_structure": "a calculated one, made by putting other elements into a structure from the Materials Project or the Crystallography Open Database and relaxing it with the learned potential PET-OMat"}, "ground_state": {"method": "r²SCAN", "program": "dft", "energy_above_hull_meV_per_atom": 12, "magnetic_order": "none"}, "notes_on_the_results": {"notes": ["The conductivity would be 18% higher without four-phonon scattering, and unchanged in the relaxation-time approximation.", "Our own correction for the longest sound waves, which phono3py's mesh samples poorly, gives 12% of the conductivity.", "The grains' walls are taken to scatter every phonon. The conductivity in grains includes 0.26 W/(m K) of tunnelling, which was calculated again with the walls' scattering added to the modes' widths. The values by axis within one grain include tunnelling.", "Tunnelling isn't calculated again for the mean values without four-phonon scattering and with one isotope of each element, but is held at 0.25 W/(m K).", "By the fitted force constants, the lowest optical mode at Γ is 87 cm⁻¹, moving the atoms mostly perpendicular to c, with 46% of its kinetic energy on Ge, 40% on O (38% on O2) and 14% on Al; and the lowest mode of the waves that double the cell, at L, is 45 cm⁻¹, moving the atoms mostly perpendicular to c, with 35% of its kinetic energy on Sr, 29% on O (17% on O2 and 12% on O1) and 26% on Ge. A mode can be low because its atoms are heavy, so these shares needn't show which atom is held most loosely.", "A separate calculation of its harmonic spectrum, by frozen waves, found no imaginary mode at its own wavevectors."]}, "run_times": {"this_property": ["Drawing of randomly displaced supercells: 2 s on 4 vCPUs (AMD EPYC).", "r²SCAN single point, 66 runs: from 11 s (39 atoms, 6 k-points) to 26 s (65 atoms, 4 k-points) on 4 vCPUs (AMD EPYC), summing to 19 min.", "r²SCAN single point, 46 runs: from 6 s (52 atoms, 2×2×2 k-mesh) to 15 s (65 atoms, 6 k-points) on 16 vCPUs, summing to 6.8 min.", "r²SCAN DFPT permittivity and Born charges with their ground state (13 atoms, 48 k-points, further k-points of its own for the field's response): 9 s on 16 vCPUs (AMD EPYC).", "phono3py and FourPhonon, phonon Boltzmann transport with three-phonon scattering and randomly sampled four-phonon processes, after a fit of force constants to given forces (13 atoms, 567 three-phonon q-points): 2.4 min on 16 vCPUs (AMD EPYC).", "Together these used 3.8 vCPU-hours."]}}